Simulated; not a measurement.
{"formula": "C14H28N2O12Zn", "space_group": "P-1", "property": "Bader charges", "method": {"name": "r²SCAN+rVV10, with Bader's analysis of the density", "program": "our DFT code", "known_error": "In our tests on over 100 crystals, our DFT code's and VASP's mean charges of an element differed by 0.01 e in the median, and by about 0.3 e at most, in perchlorates, where our DFT code's match a calculation with all the electrons."}, "notes": ["Sites are numbered by element in the order of the structure's list, and are given only where an element's atoms differ by 0.05 e or more.", "A Bader charge is not an oxidation state: in a salt it's usually smaller, and in an alloy it also counts how the atoms share the space.", "Our own script averages the atoms' charges, and gives any maximum of the density on a bond between two like atoms of a non-metal or metalloid to those atoms.", "The remaining notes are on the crystal's structure and ground state.", "The gap in r²SCAN+rVV10 is typically 20 to 30% too narrow, by our tests."], "structure": {"cell": {"a": 6.859, "b": 7.723, "c": 9.69, "alpha": 79.41, "beta": 87.37, "gamma": 70.91}, "sites": [["N", "2i", 0.0409, 0.8051, 0.1882], ["H", "2i", 0.0652, -0.0183, 0.6981], ["H", "2i", 0.0945, 0.1822, 0.4771], ["H", "2i", 0.1145, 0.353, 0.3014], ["H", "2i", 0.1381, 0.5754, 0.0913], ["H", "2i", 0.2418, 0.1933, 0.0174], ["H", "2i", 0.2454, 0.0882, 0.1723], ["H", "2i", 0.3053, 0.7638, 0.8693], ["H", "2i", 0.3984, 0.816, 0.9984], ["H", "2i", 0.3597, 0.4049, 0.5877], ["H", "2i", 0.3742, 0.3827, 0.8411], ["H", "2i", 0.39, 0.6236, 0.3654], ["H", "2i", 0.4155, 0.9025, 0.4073], ["H", "2i", 0.4381, 0.1745, 0.812], ["H", "2i", 0.5069, 0.0552, 0.3343], ["Zn", "1a", 0, 0, 0], ["C", "2i", 0.0097, 0.5634, 0.4349], ["C", "2i", 0.022, 0.1308, 0.6926], ["C", "2i", 0.0391, 0.2453, 0.5684], ["C", "2i", 0.0756, 0.4981, 0.3096], ["C", "2i", 0.0893, 0.6224, 0.19], ["C", "2i", 0.3996, 0.6403, 0.6512], ["C", "2i", 0.4748, 0.476, 0.576], ["O", "2i", 0.1525, 0.1582, 0.0926], ["O", "2i", 0.2871, 0.8627, 0.9269], ["O", "2i", 0.3435, 0.6051, 0.7767], ["O", "2i", 0.3975, 0.7992, 0.5892], ["O", "2i", 0.3991, 0.2504, 0.8859], ["O", "2i", 0.4314, 0.9734, 0.3148]], "relaxed_in": "r²SCAN+rVV10", "starting_structure": "a measured one from the Crystallography Open Database"}, "values": {"mean_charges_e": {"N": -1.34, "H": 0.4, "Zn": 1.39, "C": 0.4, "O": -1.28}, "charges_of_unlike_sites_e": {"H1": 0.11, "H2": 0.08, "H3": 0.09, "H4": 0.1, "H5": 0.64, "H6": 0.63, "H7": 0.65, "H8": 0.64, "H9": 0.04, "H10": 0.64, "H11": 0.04, "H12": 0.63, "H13": 0.63, "H14": 0.64, "C1": -0.02, "C2": 0.55, "C3": -0.02, "C4": -0.01, "C5": 0.55, "C6": 1.71, "C7": 0.0}, "mean_basin_volumes_Å3": {"N": 12.6, "H": 3.5, "Zn": 8.9, "C": 8.8, "O": 17.7}}, "ground_state": {"method": "r²SCAN+rVV10", "program": "our DFT code", "energy_above_hull_meV_per_atom": 96, "magnetic_order": "none"}, "notes_on_the_results": {"notes": ["The remaining notes are on the crystal's structure and ground state.", "Its volume ends 7% smaller than in the measured structure from which it began. The calculation leaves out thermal and zero-point expansion."]}, "run_times": {"this_property": ["Our DFT code, r²SCAN+rVV10 single point with Bader charges (57 atoms, 90 k-points): 35 s on 16 vCPUs (AMD EPYC)."]}}